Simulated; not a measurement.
{"formula": "RbSbF5", "space_group": "P1", "property": "relaxed structure and formation energy", "method": {"name": "r²SCAN", "program": "dft", "known_error": "On oxides and halides in our tests, it missed measured formation enthalpies by 0.07 eV per atom and volumes by 1% on average. Its competing phases and elements may have used any of our builds. Put on one zero, their energies agreed within 0.13 meV per atom in nine of ten, but about one magnetic run in fifty ended in another state."}, "notes": ["DFT took every step of the relaxation. No distortion of lower symmetry was looked for, except any that an order of spins or orbitals brings, so the crystal may be unstable against one.", "The values with spin–orbit coupling rest on a further run, with no atom moved. All the others leave it out.", "The hull is built from a list of measured and predicted phases of these elements, in the same method. Most of those were relaxed by a learned potential and then loosely by DFT, which in a few left the potential's cell as it was.", "A label such as Rb1 counts that element's sites, in the structure's order.", "The formation energy is relative to bcc Rb, rhombohedral Sb and F₂ molecules.", "The gap of a halide in r²SCAN is typically 25 to 35% too narrow, by our tests."], "caution": "Some of these results are doubtful; see the notes after them.", "structure": {"cell": {"a": 5.039, "b": 5.391, "c": 10.224, "alpha": 113.08, "beta": 96.23, "gamma": 84.61}, "sites": [["Rb", "1a", 0, 0, 0], ["Rb", "1a", 0.0708, 0.4983, 0.4701], ["Sb", "1a", 0.5011, 0.6737, 0.212], ["Sb", "1a", 0.535, 0.2656, 0.7455], ["F", "1a", 0.1697, 0.496, 0.1864], ["F", "1a", 0.2324, 1.0932, 0.6328], ["F", "1a", 0.3371, 0.6036, 0.793], ["F", "1a", 0.2301, 0.9952, 0.2734], ["F", "1a", 0.4156, 0.2292, 0.9076], ["F", "1a", 0.6546, 0.3167, 0.5895], ["F", "1a", 0.5565, 0.7505, 0.4136], ["F", "1a", 0.7387, -0.0644, 0.7093], ["F", "1a", 0.6604, 1.307, 0.2037], ["F", "1a", 0.8282, 0.4478, 0.8679]], "relaxed_in": "r²SCAN", "before_relaxation": {"source": "a calculated one from the Alexandria database", "space_group": "P1", "cell": {"a": 5.832, "b": 5.958, "c": 9.72, "alpha": 107.39, "beta": 100.3, "gamma": 100.54}, "sites": [["Rb", "1a", 0, 0, 0], ["Rb", "1a", 0.012, 0.4273, 0.4535], ["Sb", "1a", 0.4968, 0.6814, 0.1845], ["Sb", "1a", 0.5115, 0.215, 0.7355], ["F", "1a", 0.2081, 0.4531, 0.2127], ["F", "1a", 0.2615, 0.9422, 0.6005], ["F", "1a", 0.2837, 0.4122, 0.7514], ["F", "1a", 0.3003, 0.9138, 0.2307], ["F", "1a", 0.4374, 0.123, 0.9005], ["F", "1a", 0.5897, 0.3141, 0.5759], ["F", "1a", 0.6577, 0.7069, 0.3846], ["F", "1a", 0.7427, 0.0234, 0.7266], ["F", "1a", 0.757, 0.9942, 0.2196], ["F", "1a", 0.7593, 0.4886, 0.8774]]}}, "values": {"formation_energy_eV_per_atom": -2.738, "energy_above_hull_meV_per_atom": 29, "cohesive_energy_eV_per_atom": 3.84, "band_gap_eV": 3.78, "gap_is_direct": false, "least_direct_gap_eV": 4.29, "density_g_per_cm3": 3.96, "volume_Å3_per_atom": 18.12, "magnetic_order": "none", "formation_energy_with_spin_orbit_eV_per_atom": -2.732, "band_gap_with_spin_orbit_eV": 3.79, "least_direct_gap_with_spin_orbit_eV": 4.29, "dimensions_of_bonding": 3, "is_polar": true, "nearest_neighbours_Å": {"Sb–F": 1.89, "Rb–F": 2.75}, "neighbours": {"Rb1": "9 F at 2.75 to 3.27 Å [2 more F at 3.87 to 3.88 Å]", "Rb2": "11 F at 2.78 to 3.28 Å", "Sb1": "4 F (1 at 1.93, 1 at 1.95 and 2 at 2.04 Å) [SbF₄, all to one side, with angles of 78 to 154°]", "Sb2": "6 F (3 at 1.89, 2 at 1.90 and 1 at 1.91 Å) [SbF₆ octahedron, angles 87 to 94°]", "F1, F4, F7, F8 and F10": "1 Sb at 1.89 to 2.04 Å and 2 Rb at 2.76 to 3.21 Å", "F2, F5 and F6": "1 Sb at 1.89 to 1.91 Å and 2 Rb at 2.94 to 3.27 Å", "F3 and F9": "1 Sb at 1.90 to 2.04 Å and 2 Rb (1 at 2.75 to 2.91 and 1 at 3.12 to 3.28 Å)"}, "shortest_distances_of_other_pairs_Å": {"Rb–Sb": 3.89}, "lowest_mixture_of_other_formulas": [{"formula": "RbSbF6", "space_group": "R-3", "share_of_atoms": 0.571, "formation_energy_eV_per_atom": -2.789, "structure_is_from": "the Materials Project"}, {"formula": "RbSbF4", "space_group": "P2_1/m", "share_of_atoms": 0.429, "formation_energy_eV_per_atom": -2.739, "structure_is_by_analogy": true}], "energy_above_that_mixture_meV_per_atom": 29}, "notes_on_the_results": {"notes": ["The crystal's relaxation moved far from the starting structure.", "No moments survive from a start with parallel spins.", "The band gap is indirect, from the zone-boundary point k = (0.5, 0.5, 0) to the zone-boundary point k = (0, 0, 0.5). The least direct gap lies at the zone-boundary point k = (0, 0, 0.5). Here k is in the reciprocal axes of the conventional cell."]}, "run_times": {"relaxation_and_ground_state": ["The learned potential PET-MAD, first guess at the structure, which DFT may not use (14 atoms): 11 s on 4 vCPUs (Intel Xeon).", "r²SCAN single point, 5 runs (14 atoms): from 12 s (24 k-points) to 45 s (168 k-points) on 4 vCPUs, summing to 2.0 min.", "r²SCAN relaxation, 2 runs (14 atoms, 19 steps): 27 s (36 k-points) and 32 s (24 k-points) on 16 vCPUs.", "r²SCAN relaxation, 3 runs (14 atoms): from 11 s (40 k-points, 2 steps) to 22 s (32 k-points, 2 steps) on 4 vCPUs, summing to 54 s.", "r²SCAN single point with band energies (14 atoms, 40 k-points, bands at 159 k-points): 21 s on 16 vCPUs (Intel Xeon).", "r²SCAN single point with band energies, 2 runs (14 atoms, 40 k-points): 10 s (bands at 15 k-points) and 24 s (bands at 82 k-points) on 4 vCPUs (AMD EPYC).", "r²SCAN+SOC single point with band energies (14 atoms, 24 k-points, bands at 14 k-points): 32 s on 4 vCPUs (AMD EPYC 9R45).", "Together these used 38 vCPU-minutes."]}}